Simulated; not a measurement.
{"material": "amorphous SiO₂/largely crystalline HfO₂ with an oxide layer of 75% Zr and 25% Mg", "family": "dipole layers between amorphous silica and largely crystalline hafnia", "design": {"dopant": "Mg", "codopant": "Zr", "share": 75}, "added_cations_1e14_per_cm2": {"Mg": 1.81, "Zr": 5.44}, "method": "Learned potentials made this structure. NEP89 quenched the two films, and PET-MAD relaxed them, and then, with every mass set to 25 u, melted the middle of the stack at 5000 K, held it at 3200 K for 4.5 ps, cooled it to 1400 K in 9 ps and then to 100 K, and relaxed it. r²SCAN at 500 eV (PAW, Γ point, dipole correction) then relaxed it for up to 12 steps, towards 0.12 eV/Å. Atoms tagged 0 stayed where the potentials put them, and those tagged 2 moved as one body. The undoped stacks' and crystalline oxides' values were calculated beforehand in the DFT code, with the same PAW files. A threshold shift is the vacuum step of a blank, which is the same stack with a layer of HfO₂, less this stack's.", "check_against_measurements": "This method missed its check: for six elements, differences between mean shifts were 0.32 V off, where 0.25 was allowed and predicting no change gives 0.44. That supports a large change's direction, and not its size. The other quantities are unchecked. No measured shift was compared for Zr.", "limits": "There is no silicon channel, gate metal or fixed charge, and the layer was put at the interface by hand. The potentials have no explicit long-range electrostatics. PET-MAD's energies favour large dipoles more than r²SCAN's do, so it probably exaggerates differences between layers. The slab's free faces can set its gap. The melt's height is fixed by an assumed volume for each oxide, which the added thickness mostly repeats.", "note": "This is one small glass. Its step scatters from glass to glass by 0.6 to 1.2 V, depending on the layer, so only the mean of many is a prediction. A state's shares are as the DFT code divides it among the atoms, and another division would give other shares.", "zero_of_the_shifts": "The blank only adds HfO₂ to HfO₂, which should shift nothing, yet its vacuum step lies 0.26 ± 0.05 V from that of the stack with no layer, for an unknown cause. So the zero of these shifts is unsure by about that much, and those from the blank were mostly more negative than the measured ones. This layer's mean shift is negative from the blank and positive from the stack with no layer, so the calculation doesn't show which way it moves a threshold.", "threshold_shift_of_all_cells_V": {"mean": -0.092, "standard_error": 0.061, "cells": 128, "mean_from_the_stack_with_no_layer": 0.173}, "r2SCAN": {"vacuum_step_hafnia_less_silica_eV": -1.351, "slab_gap_eV": 4.171, "highest_filled_state_shares": {"O": 0.95, "Si": 0.01, "Hf": 0.02, "Zr": 0.01, "Mg": 0.01}, "lowest_empty_state_shares": {"O": 0.39, "Si": 0.0, "Hf": 0.58, "Zr": 0.04, "Mg": 0.0}, "threshold_shift_V": -0.241, "largest_force_left_eV_per_angstrom": 0.068, "dopants": {"Mg": {"effective_coordination_number": 4.89, "oxygen_bond_angstrom": 2.08, "share_of_its_oxygens_on_Si": 0.2, "share_of_its_oxygens_on_Hf": 0.8}, "Zr": {"effective_coordination_number": 5.55, "oxygen_bond_angstrom": 2.105, "share_of_its_oxygens_on_Si": 0.17, "share_of_its_oxygens_on_Hf": 0.86}}, "Si_O_Si_bridges": 44, "oxygens_on_one_Si": 8, "O_O_bonds": 0}, "structure_from_the_learned_potentials": {"cell_angstrom": [10.5, 10.5, 29.0], "elements": "O O O Si O O Si O O Si Si Si O O Si Si O Si O Si O Si Si Si O O Si O Si O O O Si Si O O Si O O Si O O Si O O O O O O O O O O Si O Si Si O O Si O O O O O O O O Si O O O O O O O Hf Hf Hf Hf Hf Hf O Hf O Hf O O O O Hf O Hf O O O Hf O O Hf O O O O O O Hf Hf O O O O Hf Hf O O O O O O O O O O Hf O O O O O Hf Hf Hf Hf O Hf O Hf O O O O O Hf O Zr Mg O O O Zr Zr Zr O Zr O O O O Mg Zr O O O O O", "tags": "1001000010000011101111011111001000101000010000101111001100011000011101012112222121111112122211222211221111112121212121112122212122112222121212211111111111111111111111", "positions_angstrom": [[1.289, 10.249, 12.96], [1.394, 6.51, 7.53], [8.62, 4.161, 5.272], [0.291, 6.39, 11.233], [8.257, 10.079, 8.812], [5.277, 7.773, 5.744], [3.845, 8.242, 6.312], [9.301, 0.424, 6.71], [5.009, 8.304, 14.405], [4.896, 7.31, 9.022], [1.675, 0.043, 8.898], [8.517, 4.153, 8.4], [9.757, 8.275, 7.444], [2.667, 0.768, 7.861], [7.154, 9.599, 10.066], [6.806, 2.138, 11.095], [5.496, 2.396, 12.063], [6.628, 7.547, 6.598], [4.296, 6.323, 10.102], [2.54, 0.164, 12.034], [4.011, 2.045, 9.949], [7.96, 9.217, 12.853], [4.367, 3.67, 6.315], [5.006, 9.844, 13.706], [6.935, 0.573, 10.762], [9.968, 4.941, 11.482], [8.35, 4.642, 11.343], [8.016, 7.955, 13.946], [2.022, 5.938, 6.147], [6.277, 7.185, 8.165], [7.987, 8.808, 11.266], [3.202, 4.806, 6.18], [3.911, 0.792, 6.85], [8.727, 9.536, 7.361], [6.458, 2.768, 9.629], [3.847, 7.892, 7.916], [0.075, 10.454, 14.022], [3.892, 2.138, 5.892], [4.679, 3.568, 7.904], [0.535, 7.675, 8.25], [0.061, 2.708, 6.441], [8.036, 3.042, 11.647], [7.195, 4.681, 5.942], [7.486, 8.92, 6.53], [1.434, 8.998, 8.494], [0.747, 5.16, 5.43], [6.35, 2.871, 16.088], [3.81, 9.864, 6.069], [0.081, 7.071, 9.743], [5.73, 8.752, 9.821], [6.509, 9.902, 13.087], [2.887, 1.753, 12.289], [7.202, 4.192, 7.48], [10.064, 4.243, 6.092], [7.38, 5.59, 12.246], [3.474, 5.751, 11.414], [5.148, 2.332, 8.833], [7.341, 6.294, 5.881], [0.371, 0.977, 8.696], [3.985, 2.601, 11.465], [2.163, 10.476, 10.458], [2.702, 7.331, 5.558], [9.688, 4.899, 7.543], [8.979, 2.593, 8.517], [5.714, 4.137, 5.464], [1.913, 6.133, 11.324], [3.565, 4.144, 11.424], [8.143, 4.907, 9.758], [9.943, 1.676, 7.565], [4.139, 6.236, 12.812], [5.21, 1.019, 7.846], [3.87, 9.848, 12.507], [9.995, 0.882, 23.728], [1.034, 7.366, 18.089], [1.39, 4.806, 18.069], [1.246, 3.275, 21.712], [2.998, 4.692, 22.193], [1.246, 2.03, 23.3], [8.251, 7.274, 23.303], [9.992, 5.736, 18.034], [6.498, 4.693, 22.193], [1.21, 3.255, 19.479], [6.523, 9.371, 20.074], [8.343, 8.657, 19.591], [2.986, 7.328, 19.816], [1.422, 8.079, 16.178], [6.522, 4.328, 20.099], [8.257, 8.524, 21.72], [1.46, 6.82, 14.604], [1.247, 5.803, 21.913], [9.998, 9.938, 22.206], [1.249, 8.524, 21.72], [3.256, 5.898, 18.396], [9.753, 6.966, 16.256], [10.001, 8.571, 23.682], [2.997, 8.572, 23.676], [8.247, 2.027, 23.298], [2.995, 3.325, 23.668], [2.542, 1.434, 16.09], [6.627, 4.819, 16.482], [9.996, 3.323, 23.673], [4.746, 0.554, 21.909], [10.045, 9.655, 20.093], [1.208, 10.094, 18.126], [6.727, 9.813, 16.345], [2.994, 9.856, 20.021], [4.653, 8.697, 19.64], [1.078, 2.775, 15.66], [4.749, 5.807, 21.905], [4.86, 4.662, 17.955], [6.494, 3.324, 23.664], [3.044, 4.482, 20.009], [2.995, 9.941, 22.202], [3.054, 0.56, 17.755], [3.002, 6.13, 23.721], [8.78, 9.519, 17.86], [8.249, 0.55, 21.914], [9.962, 4.501, 19.887], [9.156, 10.219, 13.26], [6.437, 1.925, 19.326], [2.996, 0.884, 23.724], [9.966, 1.944, 19.88], [1.245, 0.552, 21.915], [4.744, 3.28, 21.709], [6.496, 9.941, 22.201], [3.073, 9.145, 16.542], [6.498, 6.13, 23.72], [4.579, 1.997, 17.558], [8.253, 3.275, 21.712], [8.249, 5.803, 21.909], [5.155, 8.547, 16.478], [8.15, 3.224, 19.49], [4.745, 2.03, 23.294], [4.75, 7.276, 23.299], [9.998, 6.128, 23.725], [9.998, 4.69, 22.197], [2.793, 1.991, 19.298], [1.249, 7.275, 23.304], [5.214, 5.255, 14.976], [6.5, 8.572, 23.673], [4.782, 0.482, 14.805], [4.748, 8.529, 21.717], [6.494, 0.884, 23.722], [1.393, 8.653, 19.608], [0.096, 1.461, 14.61], [6.453, 1.148, 17.301], [8.244, 8.461, 16.105], [0.172, 9.394, 15.264], [7.877, 5.328, 14.853], [8.334, 1.809, 17.795], [4.771, 3.156, 19.396], [9.842, 6.125, 14.362], [6.446, 6.47, 13.877], [2.842, 3.73, 14.943], [3.188, 5.64, 14.648], [4.945, 7.382, 18.221], [10.27, 7.125, 12.567], [9.039, 6.926, 19.24], [8.257, 4.592, 17.796], [4.28, 2.286, 15.446], [9.958, 0.714, 18.33], [3.139, 6.52, 16.456], [6.619, 7.079, 16.195], [4.871, 10.05, 18.079], [0.556, 2.358, 17.593], [0.104, 4.465, 15.08]]}, "structure_after_r2SCAN": {"cell_angstrom": [10.5, 10.5, 29.0], "elements": "O O O Si O O Si O O Si Si Si O O Si Si O Si O Si O Si Si Si O O Si O Si O O O Si Si O O Si O O Si O O Si O O O O O O O O O O Si O Si Si O O Si O O O O O O O O Si O O O O O O O Hf Hf Hf Hf Hf Hf O Hf O Hf O O O O Hf O Hf O O O Hf O O Hf O O O O O O Hf Hf O O O O Hf Hf O O O O O O O O O O Hf O O O O O Hf Hf Hf Hf O Hf O Hf O O O O O Hf O Zr Mg O O O Zr Zr Zr O Zr O O O O Mg Zr O O O O O", "tags": "1001000010000011101111011111001000101000010000101111001100011000011101012112222121111112122211222211221111112121212121112122212122112222121212211111111111111111111111", "positions_angstrom": [[1.545, 10.101, 12.959], [1.394, 6.51, 7.53], [8.62, 4.161, 5.272], [0.284, 6.426, 11.177], [8.257, 10.079, 8.812], [5.277, 7.773, 5.744], [3.845, 8.242, 6.312], [9.301, 0.424, 6.71], [5.198, 8.341, 14.111], [4.896, 7.31, 9.022], [1.675, 0.043, 8.898], [8.517, 4.153, 8.4], [9.757, 8.275, 7.444], [2.667, 0.768, 7.861], [7.116, 9.595, 10.004], [6.812, 2.13, 11.076], [5.515, 2.378, 12.068], [6.628, 7.547, 6.598], [4.271, 6.245, 9.998], [2.684, 0.159, 11.978], [4.011, 2.066, 9.95], [8.113, 9.202, 12.686], [4.367, 3.67, 6.315], [5.237, 9.916, 13.541], [6.888, 0.573, 10.681], [9.884, 5.046, 11.667], [8.307, 4.646, 11.332], [8.126, 7.939, 13.746], [2.022, 5.938, 6.147], [6.277, 7.185, 8.165], [7.968, 8.75, 11.129], [3.202, 4.806, 6.18], [3.911, 0.792, 6.85], [8.727, 9.536, 7.361], [6.452, 2.8, 9.631], [3.847, 7.892, 7.916], [0.203, 10.401, 13.826], [3.892, 2.138, 5.892], [4.679, 3.568, 7.904], [0.535, 7.675, 8.25], [0.061, 2.708, 6.441], [8.04, 3.043, 11.629], [7.195, 4.681, 5.942], [7.486, 8.92, 6.53], [1.434, 8.998, 8.494], [0.747, 5.16, 5.43], [6.498, 2.821, 15.709], [3.81, 9.864, 6.069], [0.035, 7.043, 9.693], [5.676, 8.746, 9.809], [6.762, 10.048, 13.018], [2.905, 1.761, 12.285], [7.202, 4.192, 7.48], [10.064, 4.243, 6.092], [7.22, 5.615, 12.024], [3.45, 5.738, 11.312], [5.148, 2.332, 8.833], [7.341, 6.294, 5.881], [0.371, 0.977, 8.696], [4.009, 2.606, 11.469], [2.212, 10.481, 10.434], [2.702, 7.331, 5.558], [9.688, 4.899, 7.543], [8.979, 2.593, 8.517], [5.714, 4.137, 5.464], [1.871, 6.011, 11.187], [3.604, 4.147, 11.484], [8.241, 4.925, 9.75], [9.943, 1.676, 7.565], [4.098, 6.368, 12.646], [5.21, 1.019, 7.846], [4.122, 9.98, 12.332], [10.171, 0.817, 23.355], [1.136, 7.305, 17.778], [1.583, 4.756, 17.702], [1.422, 3.21, 21.339], [3.174, 4.627, 21.82], [1.422, 1.964, 22.927], [8.427, 7.209, 22.93], [10.128, 5.645, 17.677], [6.674, 4.628, 21.82], [1.369, 3.196, 19.109], [6.7, 9.344, 19.71], [8.499, 8.575, 19.232], [3.15, 7.295, 19.446], [1.528, 8.085, 15.917], [6.695, 4.252, 19.728], [8.433, 8.458, 21.348], [1.551, 6.798, 14.395], [1.423, 5.738, 21.54], [10.174, 9.873, 21.833], [1.425, 8.459, 21.347], [3.442, 5.838, 18.077], [9.821, 6.893, 15.981], [10.178, 8.505, 23.31], [3.173, 8.507, 23.303], [8.423, 1.962, 22.925], [3.171, 3.26, 23.295], [2.654, 1.377, 15.726], [6.774, 4.737, 16.136], [10.172, 3.258, 23.3], [4.922, 0.489, 21.536], [10.21, 9.578, 19.729], [1.365, 10.023, 17.754], [6.893, 9.686, 16.068], [3.152, 9.812, 19.663], [4.828, 8.674, 19.293], [1.196, 2.736, 15.353], [4.925, 5.742, 21.532], [5.03, 4.602, 17.596], [6.671, 3.258, 23.291], [3.222, 4.426, 19.653], [3.171, 9.875, 21.829], [3.204, 0.512, 17.378], [3.178, 6.064, 23.348], [8.966, 9.43, 17.523], [8.425, 0.485, 21.541], [10.139, 4.448, 19.518], [9.381, 10.156, 12.926], [6.592, 1.866, 18.914], [3.173, 0.819, 23.351], [10.104, 1.875, 19.517], [1.421, 0.487, 21.542], [4.92, 3.215, 21.337], [6.672, 9.876, 21.828], [3.214, 9.115, 16.194], [6.675, 6.065, 23.348], [4.717, 1.958, 17.2], [8.429, 3.21, 21.339], [8.426, 5.738, 21.536], [5.279, 8.479, 16.198], [8.301, 3.132, 19.105], [4.921, 1.965, 22.921], [4.926, 7.211, 22.926], [10.174, 6.063, 23.352], [10.174, 4.625, 21.825], [2.943, 1.937, 18.937], [1.425, 7.21, 22.931], [5.298, 5.185, 14.667], [6.676, 8.507, 23.3], [5.004, 0.473, 14.724], [4.924, 8.464, 21.344], [6.67, 0.818, 23.349], [1.557, 8.608, 19.256], [0.172, 1.434, 14.324], [6.583, 1.077, 16.867], [8.406, 8.397, 15.819], [0.183, 9.38, 15.098], [7.992, 5.286, 14.521], [8.478, 1.694, 17.399], [4.935, 3.09, 19.026], [9.91, 6.07, 14.102], [6.458, 6.521, 13.669], [2.95, 3.694, 14.694], [3.248, 5.606, 14.422], [5.166, 7.321, 17.938], [10.386, 7.299, 12.446], [9.078, 6.82, 18.832], [8.413, 4.472, 17.426], [4.403, 2.313, 15.157], [10.098, 0.633, 17.967], [3.341, 6.554, 16.175], [6.705, 6.984, 15.853], [5.015, 10.008, 17.728], [0.692, 2.313, 17.263], [0.241, 4.45, 14.849]]}, "run_times": ["melt and quench of 2 cells with the learned potential PET-MAD, 64 runs (166 atoms): 2,265 to 5,915 s each on 4 vCPUs (AMD EPYC, Intel Xeon).", "r²SCAN relaxation, 128 runs (166 atoms): 116 to 1,186 s each on 16 vCPUs (AMD EPYC, Intel Xeon).", "HSE06 single point, 4 runs (166 atoms): 663 to 795 s each on 16 vCPUs (AMD EPYC, Intel Xeon)."]}